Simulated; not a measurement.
{"formula": "Pb2TiO(SeO3)2ClF", "space_group": "P2_1", "property": "elastic stiffness", "method": {"name": "r²SCAN, from the stresses under strains of about 1% with the atoms relaxed, at 0 K", "program": "dft", "known_error": "In our tests of r²SCAN on semiconductors and insulators without moments, the bulk modulus was typically 6% from the measured one (167 crystals), and the shear modulus 4%, mostly too high (57)."}, "notes": ["The constants are the independent ones, in Voigt's notation, with x along a and y in the plane of a and b.", "The first three moduli are a polycrystal's, as Hill's means of Reuss's and Voigt's bounds, and they give the sound speeds and the Debye temperature. The hydrostatic bulk modulus is a single crystal's, in the limit of zero pressure. The minimum conductivity is Cahill's estimate of what vibrations alone would carry in the same solid fully disordered, at high temperature, and isn't the crystal's.", "An elastically stable crystal can still have unstable vibrations.", "The values leave out spin–orbit coupling.", "The remaining notes are on the crystal's structure and ground state.", "The gap in r²SCAN is typically 20 to 30% too narrow, by our tests."], "values": {"bulk_modulus_GPa": 42.0, "shear_modulus_GPa": 25.4, "young_modulus_GPa": 63.4, "poisson_ratio": 0.25, "elastically_stable": true, "elastic_constants_GPa": {"C11": 56.2, "C12": 31.4, "C13": 26.8, "C22": 104, "C23": 18.5, "C33": 81.8, "C44": 25.8, "C55": 24.5, "C66": 30.3, "C15": 8.0, "C25": 5.8, "C35": 6.0, "C46": 10.3}, "density_g_per_cm3": 5.79, "hydrostatic_bulk_modulus_GPa": 40.2, "bulk_modulus_bounds_GPa": [40.2, 43.9], "shear_modulus_bounds_GPa": [23.6, 27.1], "universal_anisotropy_index": 0.84, "bulk_over_shear_modulus": 1.66, "young_moduli_along_x_y_z_GPa": [40.0, 86.2, 68.7], "linear_compressibilities_along_x_y_z_per_TPa": [12.5, 4.9, 7.55], "longitudinal_sound_speed_km_per_s": 3.62, "transverse_sound_speed_km_per_s": 2.09, "mean_sound_speed_km_per_s": 2.32, "debye_temperature_K": 274, "minimum_lattice_thermal_conductivity_W_per_m_K": 0.68}, "measured": ["Measured: density 5.867 g/cm³ (monoclinic, calculated from X-ray cell)."], "structure": {"cell": {"a": 8.363, "b": 5.38, "c": 10.792, "beta": 111.65}, "sites": [["Pb", "2a", 0.1668, 0, 0.1889], ["Pb", "2a", 0.2944, 0.5405, 0.5033], ["Ti", "2a", 0.3492, 0.5441, 0.9555], ["Se", "2a", 0.125, 0.0386, 0.8073], ["Se", "2a", 0.4902, 0.5451, 0.278], ["Cl", "2a", 0.1238, 0.0624, 0.4465], ["O", "2a", 0.0886, 0.5904, 0.2651], ["O", "2a", 0.1228, 0.7686, 0.892], ["O", "2a", 0.1689, 0.2599, 0.9312], ["O", "2a", 0.3246, 0.6095, 0.1293], ["O", "2a", 0.4169, 0.2965, 0.337], ["O", "2a", 0.4414, 0.7715, 0.3701], ["O", "2a", 0.4714, 0.8382, 0.9637], ["F", "2a", 0.3241, 0.4824, 0.7772]], "relaxed_in": "r²SCAN", "starting_structure": "a measured one from the Crystallography Open Database"}, "ground_state": {"method": "r²SCAN", "program": "dft", "energy_above_hull_meV_per_atom": 0, "magnetic_order": "none"}, "run_times": {"this_property": ["r²SCAN relaxation in a fixed cell for the elastic constants, 9 runs (28 atoms, 50 k-points): from 20 s (1 step) to 1.7 min (8 steps) on 16 vCPUs (AMD EPYC), summing to 11 min."]}}